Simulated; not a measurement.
{"formula": "Y2Ni3RuP4", "space_group": "P-4m2", "property": "plasma frequency and Fermi velocity", "method": {"name": "r²SCAN", "program": "The DFT code and BoltzTraP2 26.3.1", "known_error": "In our tests on 28 metals, its plasma frequencies missed the measured ones by 13% in the median and were mostly too high, most of all in the magnets Fe and FeSn, at 1.7 and 2.6 times the measured."}, "notes": ["BoltzTraP2 interpolated the bands from 2256 irreducible k-points. The sums over the Fermi surface are at 300 K, without spin–orbit coupling. The plasma frequency is Drude's, unscreened. All electrons are taken to have one mean free path λ, which isn't calculated. Correlations that make electrons heavier are left out.", "These are the figures of the magnetic order that is given, and can change much with that order."], "caution": "The crystal's structure or ground state is in some doubt; see the notes after the results.", "structure": {"cell": {"a": 3.971, "c": 9.217}, "sites": [["Y", "2g", 0, 0.5, 0.2603], ["Ni", "1a", 0, 0, 0], ["Ni", "2g", 0, 0.5, 0.6154], ["Ru", "1b", 0.5, 0.5, 0], ["P", "1c", 0.5, 0.5, 0.5], ["P", "1d", 0, 0, 0.5], ["P", "2g", 0, 0.5, 0.8613]], "relaxed_in": "r²SCAN", "starting_structure": "a calculated one from the Alexandria database"}, "values": {"plasma_frequency_eV": 3.05, "rms_fermi_velocity_1e5_m_per_s": 4.83, "resistivity_times_mean_free_path_1e-16_ohm_m2": 27.6, "lowest_plasma_frequency_eV": 2.58, "highest_plasma_frequency_eV": 3.27, "resistivity_times_mean_free_path_along_best_axis_1e-16_ohm_m2": 23.7, "resistivity_times_mean_free_path_along_worst_axis_1e-16_ohm_m2": 41.2, "spin_polarisation_of_current_percent": 18}, "ground_state": {"method": "r²SCAN", "program": "dft", "energy_above_hull_meV_per_atom": 64, "magnetic_order": "ferromagnetic", "kind_of_order_is_decided_in_this_method": false}, "notes_on_the_results": {"notes": ["The plasma frequency is 3.27 eV in the ab plane and 2.58 along c, with a root mean square of 3.05.", "The resistivity times λ is 23.7 × 10⁻¹⁶ Ω m² in the ab plane and 41.2 along c, with a harmonic mean of 27.6.", "The mean plasma frequency is 2.35 eV for the majority spin and 1.96 eV for the minority spin, which add in squares. In these sums the two spins have 0.15 and 0.07 states per eV and atom, with root-mean-square velocities of 4.56 and 5.34 × 10⁵ m/s. With one relaxation time, the current's spin polarisation is 18%, in favour of the majority spin.", "The remaining notes are on the crystal's structure and ground state.", "The magnetic order is undecided, since the lowest states are too close to rank with confidence. DFT often gives a metal weak moments that the real one lacks, so this one's may not be real."]}, "run_times": {"this_property": ["r²SCAN single point with band energies, 13 runs (10 atoms, 648 k-points, spin-polarised): from 15 s (bands at 60 k-points) to 51 s (bands at 320 k-points) on 16 vCPUs (AMD EPYC), summing to 7.9 min.", "BoltzTraP2, band interpolation and Boltzmann transport, 5 runs (10 atoms): from 5 s (9 bands, 60 irreducible k-points) to 63 s (10 bands, 2,256 irreducible k-points) on 4 vCPUs (AMD EPYC), summing to 1.7 min.", "Together these used 2.2 vCPU-hours."]}}